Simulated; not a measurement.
{"formula": "Y(OH)3", "space_group": "P6_3/m", "property": "point defect", "of": {"defect": "O vacancy"}, "method": {"name": "DD-RSH-CAM supercell at one k-point, with the atoms held where r²SCAN left them after a search in PBEsol, and corrected for its size", "program": "VASP 6.6.1, with our DFT code for the band gap and the permittivities, and pydefect 0.10.1 for the correction", "known_error": "Seven anion vacancies' levels were 0.2 eV from measured ones on average."}, "notes": ["Charges from +2 to 0 were calculated, in a supercell of 84 atoms whose images lie 9.5 Å apart. There, at one mean-value k-point, away from Γ, VASP relaxed five defect structures with PBEsol, and then, with r²SCAN, the best at each charge that the defect held. A relaxation stops, often at its first step in the second functional, once it is predicted to gain under 4 meV more in the first or 8 meV in the second, and that gain is counted. One that runs out of steps may have up to 50 meV left. The size correction (after Kumagai and Oba) uses a static permittivity of 7 to 43 by axis.", "In our tests on nine oxides of Zn, Cd or main-group metals, DD-RSH-CAM's gap was always wider than the measured one, by 0.7 eV on average. So this gap may be too wide, and levels may lie nearer one edge or both than is given.", "The remaining notes are on the crystal's structure and ground state.", "The gap in r²SCAN is typically 20 to 30% too narrow, by our tests."], "caution": "Some of these results are doubtful; see the notes after them.", "structure": {"cell": {"a": 6.28, "c": 3.532}, "sites": [["Y", "2c", "1/3", "2/3", 0.25], ["O", "6h", 0.396, 0.0846, 0.25], ["H", "6h", 0.2767, 0.1381, 0.25]], "relaxed_in": "r²SCAN", "starting_structure": "a measured one from the Crystallography Open Database"}, "values": {"host_band_gap_eV": 7.61, "stable_charges": [2, 0], "further_charges_may_be_stable": true, "transition_levels": [{"charges": "+2/0", "above_valence_band_eV": 4.47, "below_conduction_band_eV": 3.13}]}, "ground_state": {"method": "r²SCAN", "program": "our DFT code", "energy_above_hull_meV_per_atom": 0, "magnetic_order": "none"}, "notes_on_the_results": {"notes": ["VASP then ran DD-RSH-CAM on three of the defect's structures and on the perfect cell, with the atoms held. Those are the states that were stable in r²SCAN or might become so, and the hybrid hasn't tested any other charge. The valence-band top is the perfect cell's highest level, moved by r²SCAN's step from its k-point to the true top, and the gap of 7.6 eV is DD-RSH-CAM's by our DFT code. DD-RSH-CAM's share of exact exchange falls from 100% at short range to 32% at long range, which is the inverse of the crystal's electronic permittivity, and is half way between at 0.3 Å.", "As the Fermi level rises through the gap, the defect's charge goes from +2 to 0. (+2/0) lies 4.47 eV above the valence-band top and 3.13 eV below the conduction-band bottom. It takes more than one electron at once (negative U), and there the charge +1 lies 1.71 eV higher. No negative state was found to be stable in the gap.", "Counting from the valence-band top, the study from r²SCAN's energies, in HSE06's gap of 5.6 eV, has (+2/0) at 2.87 eV. That puts (+2/0) 2.68 eV below HSE06's conduction-band bottom.", "At a charge of +2, one O atom nearby moves 1.4 Å, to lie between two empty sites, and then has 2 H at 0.97 to 1.03 Å. At a charge of 0, one H atom nearby moves 1.0 Å, into the empty site, and then has 3 H at 2.27 to 2.72 Å, 3 Y at 2.38 to 2.46 Å and 2 O at 2.65 Å.", "At a charge of +2, DD-RSH-CAM leaves a force of 1.0 eV/Å, net of any in the perfect cell, on an atom, so that state might gain up to some tenths of an eV by relaxing.", "No run was made at a negative charge, since the search stops where PBEsol shows no level of the defect's own for more electrons, so such a state isn't ruled out.", "At a charge of 0 it has in effect become H on O's site beside a vacancy of H. No barrier to that change was calculated, so a plain vacancy may persist, with other levels. Only the nearest neighbours are listed, so longer bonds may be left out.", "The remaining notes are on the crystal's structure and ground state.", "Learned potentials relaxed some other structures of this formula and put them higher, and DFT didn't calculate them, so one may still be lower."]}, "run_times": {"this_property": ["Our DFT code, r²SCAN DFPT permittivity and Born charges with their ground state (14 atoms, 112 k-points, further k-points of its own for the field's response): 7 s on 16 vCPUs (AMD EPYC).", "Our DFT code, RPA@r²SCAN dielectric matrix at one q-point with its ground state (14 atoms, 12 k-points, 1,083 empty bands, 150 eV screening cutoff): 26 s on 16 vCPUs (Intel Xeon).", "Our DFT code, DD-RSH-CAM single point (14 atoms, 54 k-points): 15 s on 16 vCPUs (Intel Xeon).", "Our DFT code, r²SCAN single point (14 atoms, 112 k-points): 4 s on 4 vCPUs (Intel Xeon).", "Our DFT code, HSE06 single point (14 atoms, 54 k-points): 5 s on 16 vCPUs (Intel Xeon).", "Our DFT code, r²SCAN single point with band energies (14 atoms, 200 k-points, bands at 4 k-points): 6 s on 4 vCPUs (Intel Xeon).", "Our DFT code, r²SCAN DFPT Γ-point phonons, permittivity and Born charges with their ground state (14 atoms, 112 k-points, further k-points of its own for the field's response): 14 s on 16 vCPUs (AMD EPYC).", "pydefect, finite-size charge corrections, 9 runs: 2 to 3 s each on 4 vCPUs (AMD EPYC), summing to 24 s.", "Its runs, timed or not, include those on the perfect crystal, and the semilocal search for the defect's structures."]}}